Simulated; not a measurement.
{"formula": "TlAgCdCl6", "space_group": "P-31c", "property": "orbital make-up of the electronic states", "method": {"name": "r²SCAN+rVV10, with Löwdin's projections of the states", "program": "our DFT code", "known_error": "In our tests on 61 crystals, our DFT code and VASP agreed within 0.05 eV on a centre and 1 point on a share nine times in ten, but another choice of orbitals often changes a share by 10 to 60% of itself, and typically moves a centre by 0.1 eV, or by 0.3 for an early metal's d and 0.7 for a metal's p."}, "notes": ["Our DFT code projects the states on free atoms' orbitals, made orthogonal by Löwdin's method, and our own script averages over energy, so counts and shares are approximate.", "A shell's centre is the mean energy of the middle 80% of its filled states, over all its element's atoms, and its marks are the means around their 10% and 90% points. Its count includes its share of the bonds, so a formally empty shell has one too.", "In our tests against measurement (in arXiv:1505.05245 and arXiv:2007.11150), r²SCAN put the d states of Zn and Cd 1.6 to 3.2 eV too high.", "Energies are from the valence-band top, and states are counted down to −12 eV, or −17 for Tl 6s, Tl 6p, Cd 4d and Cl 3p. A shell may have gaps between its marks, so its centre is a mean and needn't be a level. Weight in a distant band can pull a mark far out, and the centre too.", "The shares of the highest filled and the lowest empty state are means over any states that are degenerate with them. Those within 0.3 eV can differ, since a flatter band nearby can outweigh that state.", "The rest of the states lies in shells that aren't named, such as most elements' outer s, or in no orbital, as between the atoms. Most metals' empty p shells aren't projected on, so their neighbours' counts and shares take in part of that weight.", "These states are calculated without spin–orbit coupling, which would split Tl 6p.", "The remaining notes are on the crystal's structure and ground state.", "r²SCAN+rVV10 puts Cu's and Ag's filled d levels too high, so such a compound's gap is typically 1 to 2 eV too narrow, and can close."], "structure": {"cell": {"a": 6.593, "c": 11.91}, "sites": [["Tl", "2c", "1/3", "2/3", 0.25], ["Ag", "2b", 0, 0, 0], ["Cd", "2d", "2/3", "1/3", 0.25], ["Cl", "12i", 0.0018, 0.3456, 0.1257]], "relaxed_in": "r²SCAN+rVV10", "starting_structure": "a calculated one from the Alexandria database"}, "values": {"filled_shells": {"Tl 6s": {"electrons_per_atom": 1.1, "centre_eV": -6.66, "lower_mark_eV": -13.5, "upper_mark_eV": -4.9}, "Tl 6p": {"electrons_per_atom": 1.3, "centre_eV": null, "lower_mark_eV": null, "upper_mark_eV": -2.3}, "Ag 4d": {"electrons_per_atom": 9.9, "centre_eV": -1.63, "lower_mark_eV": -3.2, "upper_mark_eV": -0.3}, "Cd 4d": {"electrons_per_atom": 10.0, "centre_eV": -7.41, "lower_mark_eV": -7.5, "upper_mark_eV": -6.8}, "Cl 3p": {"electrons_per_atom": 5.5, "centre_eV": -2.39, "lower_mark_eV": -4.4, "upper_mark_eV": -1.0}}, "shares_within_0.3_eV_of_the_valence_band_top_percent": {"Ag 4d": 49, "Cl 3p": 47, "Cd 4d": 1, "the rest": 2}, "shares_within_0.3_eV_of_the_conduction_band_bottom_percent": {"Tl 6s": 38, "Cl 3p": 35, "the rest": 27}, "shares_of_the_highest_filled_state_percent": {"Cl 3p": 50, "Ag 4d": 48, "Cd 4d": 1, "the rest": 1}, "shares_of_the_lowest_empty_state_percent": {"Tl 6s": 36, "Cl 3p": 28, "the rest": 36}}, "ground_state": {"method": "r²SCAN+rVV10", "program": "our DFT code", "energy_above_hull_meV_per_atom": 2, "magnetic_order": "none"}, "notes_on_the_results": {"notes": ["Part of Tl 6p lies far down, among the s bands, which pull its lower mark down to −14.9 eV, and can pull its centre too, which comes out at −7.94 eV, so neither is given as a value."]}, "run_times": {"this_property": ["Our DFT code, r²SCAN+rVV10 single point with density of states (18 atoms, 75 k-points, 500-point k-mesh for the density of states): 57 s on 16 vCPUs (Intel Xeon)."]}}